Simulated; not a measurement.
{"property": "capture of carriers at a defect's level", "host": "α-Al₂O₃", "formula": "Al2O3", "space_group": "R-3c", "defect": "Ca on a site of Al next to N on a site of O", "symbol": "Ca_Al–N_O", "level": "(0/-1)", "method": "Every value is calculated by DFT, and not measured, in our plane-wave PAW DFT code. Each is under its method's name: the screened hybrid HSE06; DD-r²SCAN, which is r²SCAN with a share of 1/ε∞ = 0.322 of unscreened exact exchange; the middle-range hybrid HISS; or plain r²SCAN, whose gap is too narrow. The cell has 190 sites, on r²SCAN's lattice, with one mean-value k-point and smooth cutoffs centred on 510 eV (HSE06 and HISS) and 540 eV (DD-r²SCAN and r²SCAN). Each charge's start came from a search of many sites, shapes and spins in r²SCAN and HSE06, on an earlier build. HSE06 relaxed those starts. To find two states that a downhill path joins, one charge's structure is then given the other charge and relaxed. Each method relaxed both states at those spins, and followed each along the line through the minima, with closed shells kept unpolarised. Lower electronic states were searched for at both minima's structures, and not at the other points. The points take a looser SCF tolerance than the default, which moved a test's energy by under 0.2 meV. Where the carrier leaves its orbital on the defect, the difference of the two curves is extended as a straight line. Levels have Kumagai and Oba's correction (Phys. Rev. B 89, 195205), and count from that method's own band edges. The ions beyond the cell are added, as a second vibration that a point charge displaces, to the relaxation energies, Huang–Rhys factors, light, barriers and cross-sections. Cross-sections follow Alkauskas, Yan and Van de Walle (Phys. Rev. B 90, 075202), on each method's anharmonic curves. All take HSE06's electron–phonon coupling with the bands within 26 meV of the edge, uncorrected for the cell's charge, and a point charge's Sommerfeld factor at HSE06's harmonic mean mass. That analysis is by our own code. There is no spin–orbit coupling, dispersion term, vibrational entropy or narrowing of the gap by vibrations.", "lab_check": {"result": "This kind missed most of the marks that were set before it was compared with measurements. Only its levels passed. The figures are HSE06's, mostly for Si, Ge and GaN, and no gate oxide or silicon nitride was checked.", "levels": "Passed in HSE06 and DD-r²SCAN, and missed in the other two. 55 of 57 were found, and missed by 0.13 eV on average (10% of the gap), and by up to 0.67. DD-r²SCAN's missed by 0.13, HISS's by 0.18 and r²SCAN's by 0.28. Differences within a host missed by 0.14 eV, which is 90% of their mean size, though those over 0.2 eV had the right sign in 93% of pairs. The only three in oxides (Ga₂O₃ and ZnO) were all about 0.4 eV too shallow (34 to 71% of their depth). HSE06's gaps of GaN and AlN are 8% too narrow, and the other hybrids' 5 to 16% too wide. Oxides' gaps may be further off.", "relaxation_energies": "Missed. 20 were too large by 0.17 eV on average (53% of the measured mean), as an offset and not a factor, and the other hybrids' were larger still. In GaN about 0.07 eV of that comes from how the measured ones are defined. Changes within a host were good to 28%, and those over 0.1 eV had the right sign in 96% of pairs. Ten phonon energies were 37% too low, largely as they leave out the ions beyond the cell.", "light": "Missed. All 16 energies were too low, by 0.45 eV on average (17%; DD-r²SCAN's missed by 12% and HISS's by 11%) and by up to 1.3 in ZnO, though changes over 0.2 eV within a host all had the right sign. Ten widths in GaN were within 11% on average, but their order was unreliable.", "cross_sections": "Missed badly. 30 of 44 got a value. The 16 that release under three times their relaxation energy were off by a median factor of 10, and by up to 10⁵. The other 14 were off by a median factor of about 6,000, and by up to 10¹⁰ or more, nearly all too low, as were all 7 at attractive centres.", "barriers": "Missed. The cross-sections' own had a value for only 11, which missed by 0.02 eV on average, or as much as their size. Of the 16 classical barriers on the curves, 8 were under 0.1 eV, and the rest were 0.12 to 2.3 eV. So a high barrier or a small cross-section here doesn't show that the real capture is slow."}, "known_error": "A random sample, of 69 levels of 25 defects, was repeated in HSE06 in a cell about twice as large, at one k-point. In gaps over 2 eV the levels moved by 0.3% of the gap on average, the relaxation energies by 1.5% of their mean and the barriers by 5% of theirs. In narrower gaps those were 1.3%, 7% and 27%, the last mostly in a few cases. Cross-sections typically moved under twofold, but at worst by over 10⁵ (in Ge). By the later, fuller set of those repeats, about one in nine distances between the minima, and one in seven Huang–Rhys factors, moved by 10% or more. Searching 26 crossings in all coordinates changed their barriers by about 20% of their mean, and lowered 5 by over 0.1 eV. In a small cell, VASP's HSE06 repeated 172 sums of the two relaxation energies to 0.3% of their mean in the wider gaps, and to 0.5% in the narrower. In one more it ended in another electronic state, and was 55% higher. A barrier that rests on an extended curve is rough. Searching 61 defects again, with three times the random moves, found a lower state at 7 of their 183 stable charges (4%).", "definitions": "Q is the mass-weighted distance along the straight line from the higher charge's minimum (x = 0) to the lower's (x = 1). A charge's relaxation energy is its energy at the other's structure above its own minimum. Its phonon energy is from the cell's curvature along Q about that minimum, and its Huang–Rhys factor counts the phonons in its relaxation. A barrier on the curves is the least classical energy at which the two states meet, with the carrier at its band's edge. Tunnelling or a crossing off the line can make a real activation energy far lower, and a repulsive centre's field adds to it. Marcus's is (released − λ)²/4λ, for the mean relaxation energy λ, where the two are within twofold. A capture is inverted if it releases more than the final charge's relaxation energy. Light's energies are vertical ones, between the level and that band's edge. They're given where they lie in the gap and both charges keep the carrier on the defect, and don't show that it glows. A width is at half height, for a Gaussian. It takes one vibration along the line for all those in the cell, and so is narrower than they would give wherever soft and stiff ones both take part. A cross-section is for direct capture by many phonons alone, into one final structure, and is the coefficient over √(3kT/m), with the density-of-states mass. It leaves out capture through excited or hydrogen-like states, other vibrations, Auger capture and light, so a real one can be far larger. The carrier is taken to be in its band, though many oxides trap holes by themselves. A host's atom between the sites, with an empty site beside it, has sometimes just swung aside by about 1 Å, with its bonds whole. A small v is a vacancy.", "notes_with_values_in_HSE06_unless_they_name_another_method": ["Some of these results are doubtful; see the notes after them."], "band_gap_eV": {"HSE06": 8.11, "DD-r²SCAN": 10.15, "HISS": 9.45, "r²SCAN": 7.15}, "level_above_valence_band_eV": {"HSE06": 1.76, "DD-r²SCAN": 2.49, "HISS": 2.2, "r²SCAN": 0.81}, "distance_between_the_minima_u½Å": {"HSE06": 3.73, "DD-r²SCAN": 3.75, "HISS": 3.83, "r²SCAN": 3.49}, "longest_move_of_an_atom_Å": {"HSE06": 0.59, "DD-r²SCAN": 0.59, "HISS": 0.6, "r²SCAN": 0.54}, "part_of_each_relaxation_energy_from_ions_beyond_the_cell_eV": 0.39, "states": [{"charge": 0, "net_spin_μB": 0, "structure_in_HSE06": "One N lies 0.63 Å from a 4-fold site of O, with 1 O at 1.62 Å, 3 Al at 1.84 to 2.04 Å and 1 Ca at 2.67 Å. One Ca lies on a 6-fold site of Al, with 5 O at 2.07 to 2.24 Å and 1 N at 2.67 Å. Those two atoms are 2.67 Å apart.", "relaxation_energy_eV": {"HSE06": 1.66, "DD-r²SCAN": 1.88, "HISS": 1.97, "r²SCAN": 1.02}, "phonon_energy_meV": {"HSE06": 61, "DD-r²SCAN": 62, "HISS": 66, "r²SCAN": 49}, "Huang_Rhys_factor": {"HSE06": 24.0, "DD-r²SCAN": 28.0, "HISS": 28.0, "r²SCAN": 17.0}}, {"charge": -1, "net_spin_μB": 1, "structure_in_HSE06": "One N lies on a 4-fold site of O, with 3 Al at 1.86 to 1.96 Å and 1 Ca at 2.31 Å. One Ca lies on a 6-fold site of Al, with 5 O at 2.07 to 2.29 Å and 1 N at 2.31 Å. Those two atoms are 2.31 Å apart.", "relaxation_energy_eV": {"HSE06": 4.97, "DD-r²SCAN": 5.33, "HISS": 5.61, "r²SCAN": 4.33}, "phonon_energy_meV": {"HSE06": 51, "DD-r²SCAN": 52, "HISS": 52, "r²SCAN": 50}, "Huang_Rhys_factor": {"HSE06": 94.0, "DD-r²SCAN": 98.0, "HISS": 100.0, "r²SCAN": 82.0}}], "electron_capture": {"reaction": "Ca_Al–N_O(0) + e⁻ → Ca_Al–N_O(-1)", "centre": "neutral", "energy_released_eV": {"HSE06": 6.36, "DD-r²SCAN": 7.66, "HISS": 7.25, "r²SCAN": 6.34}, "barrier_rests_on_an_extended_curve_in": "HSE06, DD-r²SCAN, HISS and r²SCAN", "barrier_on_the_curves_eV": {"DD-r²SCAN": "0.3 to 0.5, by where the extension begins", "r²SCAN": "0.2 to 0.4, by where the extension begins"}, "emitted_light_eV": {"HSE06": 1.38, "DD-r²SCAN": 2.33, "HISS": 1.64, "r²SCAN": 2.01}, "its_width_at_0_K_eV": {"DD-r²SCAN": 1.43, "r²SCAN": 1.37}, "absorbed_light_that_frees_the_carrier_eV": {"HSE06": 8.02, "DD-r²SCAN": 9.54, "HISS": 9.22}, "direct_multiphonon_cross_section_at_300_K_cm²": {"HSE06": 6.6e-17, "HISS": 3.4e-17}, "its_range_among_the_hybrids_in_decades": 0.3, "in_HSE06": {"coupling_eV_per_u½Å": 0.01, "coupling_taken_at": "Ca_Al–N_O(-1)", "Sommerfeld_factor_at_300_K": 1.0, "coefficient_at_300_K_cm³_per_s": 1.3e-09, "cross_section_cm²": {"150 K": 7.1e-17, "450 K": 7.5e-17}, "its_activation_energy_near_300_K_eV": 0.0}}, "hole_capture": {"reaction": "Ca_Al–N_O(-1) + h⁺ → Ca_Al–N_O(0)", "centre": "attractive", "energy_released_eV": {"HSE06": 1.76, "DD-r²SCAN": 2.49, "HISS": 2.2, "r²SCAN": 0.81}, "barrier_on_the_curves_eV": {"HSE06": 0.0, "HISS": 0.02, "r²SCAN": 0.02}, "emitted_light_eV": {"HSE06": 0.1, "DD-r²SCAN": 0.61, "HISS": 0.22}, "absorbed_light_that_frees_the_carrier_eV": {"HSE06": 6.73, "DD-r²SCAN": 7.82, "HISS": 7.8, "r²SCAN": 5.14}, "doubts_on_the_cross_section": "A value over 2.0e-14 cm² passes what s-wave scattering allows at 300 K, so it only shows that the capture is very fast.", "direct_multiphonon_cross_section_at_300_K_cm²": {"HSE06": 2.9e-12, "DD-r²SCAN": 1.9e-13, "HISS": 2.1e-12, "r²SCAN": 2.3e-12}, "its_range_among_the_hybrids_in_decades": 1.2, "in_HSE06": {"coupling_eV_per_u½Å": 0.07, "coupling_taken_at": "Ca_Al–N_O(0)", "Sommerfeld_factor_at_300_K": 15.0, "coefficient_at_300_K_cm³_per_s": 2.3e-05, "cross_section_cm²": {"150 K": 5.8e-12, "450 K": 1.9e-12}, "its_activation_energy_near_300_K_eV": -0.03}}, "agreement_between_methods": {"the_level_lies": {"in the gap's lower half": "HSE06, DD-r²SCAN, HISS and r²SCAN"}, "the_lower_barrier_on_the_curves_is": {"the hole's": "HSE06 and HISS"}, "the_electron's_capture_is": {"inverted": "HSE06, DD-r²SCAN, HISS and r²SCAN"}, "the_hole's_capture_is": {"inverted": "HSE06, DD-r²SCAN and HISS", "not inverted": "r²SCAN"}, "range_of_λ_among_the_hybrids_as_percent_of_its_mean": 13}, "atoms_in_HSE06": {"orbital_that_takes_the_carrier": "By Löwdin's projections at x = 0.4 and one k-point, which can make like atoms differ, it has 63% on N1 (mostly p) and 23% on O1 (mostly p), and 0% on the half of the atoms that is furthest from the defect.", "bonds_and_near_distances_that_change_most_Å_from_0_to_-1": ["O1–N1 1.620 → 2.592", "Al5–O1 2.479 → 1.969", "N1–Ca1 2.673 → 2.315", "Al4–O1 2.031 → 1.856", "Al6–O8 2.070 → 1.964", "Al1–O7 2.102 → 2.008"], "columns": "atom | place at x = 0, in Å from the defect's middle | move to x = 1, in Å | moments at x = 0 and 1, in μB | Bader charges likewise", "nearest_atoms": ["N1 | 0.39 -0.81 0.99 | -0.07 0.27 -0.34 | 0.00 0.72 | -1.34 -1.67", "Ca1 | -0.39 0.81 -0.99 | -0.05 0.03 -0.06 | 0.00 0.05 | 1.53 1.52", "O1 | 0.91 -1.68 2.25 | 0.36 -0.12 0.45 | 0.00 0.04 | -1.23 -1.71", "Al1 | 2.17 -0.47 1.31 | -0.14 -0.06 0.06 | 0.00 0.03 | 2.57 2.57", "Al2 | -0.45 -2.04 -0.32 | 0.01 0.08 -0.04 | 0.00 0.03 | 2.57 2.57", "Al3 | -0.39 0.84 1.89 | -0.01 0.04 -0.11 | 0.00 0.02 | 2.58 2.58", "O2 | -1.26 -0.93 -1.68 | -0.02 0.01 -0.06 | 0.00 0.00 | -1.67 -1.68", "O3 | 1.56 0.97 -1.69 | -0.01 0.00 -0.01 | 0.00 0.01 | -1.68 -1.68", "O4 | -1.47 2.44 -1.70 | -0.03 0.05 -0.01 | 0.00 0.01 | -1.67 -1.67", "O5 | -1.91 0.87 0.64 | -0.06 0.06 -0.03 | 0.00 0.00 | -1.68 -1.69", "O6 | 0.44 2.10 0.65 | -0.03 0.07 -0.04 | 0.00 0.01 | -1.69 -1.69", "O7 | 1.29 0.77 2.76 | -0.03 -0.02 -0.04 | 0.00 0.00 | -1.72 -1.72", "Al4 | 1.96 -3.32 1.70 | 0.01 0.05 0.12 | 0.00 0.00 | 2.58 2.59", "Al5 | 1.98 -0.38 4.07 | -0.02 -0.12 -0.06 | 0.00 0.00 | 2.58 2.59", "O8 | 2.83 -1.86 4.76 | 0.07 -0.02 0.08 | 0.00 0.00 | -1.72 -1.73", "Al6 | 4.36 -1.88 6.16 | 0.00 -0.01 0.00 | 0.00 0.00 | 2.59 2.59"]}, "curves_in_HSE06": {"columns": "x | Q in u½Å | the cell's energy in eV above its own minimum, of Ca_Al–N_O(0) | of Ca_Al–N_O(-1). Brackets mark a point that the curve leaves out, as one charge's electrons are changing their state there or before it, and a dash one that wasn't obtained.", "points": ["-0.45 | -1.67 | 2.685 | –", "-0.36 | -1.35 | 1.463 | –", "-0.26 | -0.98 | 0.621 | –", "-0.21 | -0.78 | 0.356 | (6.813)", "0.00 | 0.00 | 0.000 | 4.579", "0.20 | 0.75 | 0.152 | 2.738", "0.40 | 1.49 | 0.440 | 1.480", "0.60 | 2.24 | 0.727 | 0.655", "0.80 | 2.98 | 0.983 | 0.167", "1.00 | 3.73 | 1.263 | 0.000", "1.19 | 4.42 | 1.632 | 0.150", "1.37 | 5.10 | 2.199 | 0.613", "1.55 | 5.78 | 3.046 | 1.414", "1.73 | 6.46 | 4.261 | 2.617"]}, "host_crystal": {"primitive_cell_Å": ["-4.7596 0.0000 0.0000", "2.3798 -4.1219 0.0000", "-2.3798 1.3740 4.3321"], "supercell_matrix": [[-2, -3, -1], [0, 2, -1], [3, 0, -1]], "nearest_image_Å": 12.7, "means_over_directions_in_r²SCAN": {"optical_permittivity": 3.1, "static_permittivity": 10.1, "mean_longitudinal_optical_phonon_meV": 108}, "masses_of_one_band_and_valley_in_HSE06": {"electron": {"density_of_states": 0.38, "harmonic_mean": 0.38}, "hole": {"density_of_states": 2.1, "harmonic_mean": 0.9}}}, "notes_on_the_results": {"notes_with_values_in_HSE06_unless_they_name_another_method": ["This Ca_Al–N_O(0) lies 0.53 eV above the lowest that was found at that charge, and so is metastable. The level between the two charges' lowest states is at 2.28 eV from the valence band's edge.", "At the other charge's structure Ca_Al–N_O(0) has a lower electronic state than the one whose values are given: by 0.53 eV in HSE06 (net spin 2 μB), 0.83 eV in DD-r²SCAN (net spin 2 μB), 0.71 eV in HISS (net spin 2 μB) and 0.46 eV in r²SCAN (net spin 2 μB).", "In HISS an atom moves by over 0.6 Å, so one straight vibration describes the change only roughly."]}, "run_times": ["HSE06 relaxation and search for lower electronic states in our DFT code, 4 runs (190 atoms): 19 to 55 s each on one H100.", "HSE06 in our DFT code: both charges' relaxations, the points of both curves, and the searches for lower electronic states (190 atoms): 220 s on one H100.", "HSE06 relaxation of the perfect supercell, and band edges in the primitive cell, in our DFT code (190 atoms): 22 s on one H200.", "HSE06 electron–phonon couplings with the band edges in our DFT code (190 atoms): 114 s on one H100.", "DD-r²SCAN in our DFT code: both charges' relaxations, the points of both curves, and the searches for lower electronic states (190 atoms): 285 s on one H100.", "DD-r²SCAN relaxation of the perfect supercell, and band edges in the primitive cell, in our DFT code (190 atoms): 14 s on one H200.", "HISS in our DFT code: both charges' relaxations, the points of both curves, and the searches for lower electronic states (190 atoms): 367 s on one H100.", "HISS relaxation of the perfect supercell, and band edges in the primitive cell, in our DFT code (190 atoms): 28 s on one H200.", "r²SCAN in our DFT code: both charges' relaxations, the points of both curves, and the searches for lower electronic states (190 atoms): 749 s on 32 vCPUs (Intel Xeon 6975P-C).", "r²SCAN relaxation of the perfect supercell, and band edges in the primitive cell, in our DFT code (190 atoms): 12 s on 32 vCPUs (AMD EPYC)."]}